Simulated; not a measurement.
{"material": "amorphous In₇Se₆₉Te₂₄", "nominal_atomic_percent": {"In": 7.0, "Se": 69.0, "Te": 24.0}, "how_its_cells_were_made": "A learned potential (a NEP) cooled 6 melts of about 100 atoms (starting temperature 1200 K) at 0.7 K/ps, under 0.3 GPa, and another, PET-MAD, annealed them. VASP, in r²SCAN+rVV10 without spin, then relaxed each glass's atoms and volume at 0 K. The melts were cooled under a load, which was chosen to bring six trial glasses near their measured densities. So fast a quench leaves more disorder than a real glass has, and the composition may really crystallise or unmix.", "cell": "Number 3 of 5. One cell's values scatter about the glass's.", "atoms_in_the_cell": {"In": 6, "Se": 68, "Te": 24}, "structure": {"method": "A learned potential's quench, last relaxed in r²SCAN+rVV10 by our DFT code.", "cubic_cell_side_angstrom": 14.548, "positions_angstrom": {"In": [[7.36, 4.07, 10.81], [9.65, 6.26, 2.83], [13.53, 5.41, 1.75], [10.4, 4.67, 13.46], [11.98, 3.64, 5.21], [13.66, 2.15, 13.98]], "Se": [[8.65, 6.1, 11.84], [4.15, 6.33, 4.37], [13.27, 13.53, 1.61], [3.04, 3.28, 4.86], [5.84, 7.46, 10.08], [9.98, 12.16, 5.9], [11.29, 13.95, 12.98], [5.02, 10.07, 14.17], [10.05, 8.4, 4.34], [8.59, 2.73, 13.87], [0.8, 10.35, 12.2], [2.87, 13.65, 7.0], [11.23, 10.89, 1.69], [1.19, 3.58, 12.85], [11.27, 14.4, 0.72], [2.45, 12.55, 9.87], [6.86, 13.65, 11.17], [8.68, 3.89, 2.44], [4.18, 11.26, 12.25], [0.8, 5.93, 13.28], [12.43, 1.26, 4.13], [3.02, 14.11, 4.6], [5.07, 4.1, 12.03], [13.14, 3.52, 7.53], [9.4, 3.97, 5.59], [0.46, 0.55, 0.96], [9.78, 11.31, 8.7], [12.45, 1.24, 11.9], [11.33, 10.65, 13.9], [7.0, 7.22, 2.45], [7.78, 0.34, 7.77], [13.11, 0.01, 6.07], [2.95, 6.85, 12.97], [2.37, 2.24, 9.43], [6.18, 1.26, 1.99], [8.56, 1.94, 11.64], [0.31, 6.94, 8.53], [10.89, 13.08, 9.76], [12.53, 6.79, 11.12], [10.81, 7.78, 9.89], [12.88, 10.81, 4.99], [4.13, 13.94, 14.23], [9.73, 13.05, 3.67], [12.03, 4.48, 11.39], [10.26, 7.04, 0.27], [6.25, 13.03, 4.67], [13.16, 9.21, 6.65], [6.58, 9.89, 5.19], [4.52, 3.13, 6.69], [0.41, 9.87, 1.44], [12.2, 5.84, 3.95], [1.64, 11.47, 2.62], [3.86, 0.73, 1.62], [3.42, 0.8, 12.48], [6.1, 11.44, 10.88], [12.95, 7.52, 0.38], [7.25, 4.46, 8.29], [5.96, 0.17, 9.25], [4.0, 11.61, 7.2], [4.16, 6.43, 0.34], [0.56, 7.75, 4.7], [1.61, 1.39, 4.96], [12.01, 3.5, 0.87], [3.38, 10.23, 3.6], [1.34, 4.58, 2.36], [7.96, 12.56, 14.24], [3.47, 4.19, 8.49], [7.56, 8.94, 9.35]], "Te": [[6.54, 1.02, 4.53], [1.21, 5.9, 6.48], [4.28, 8.01, 8.08], [9.66, 0.96, 4.2], [2.3, 6.95, 2.85], [7.55, 6.85, 14.21], [6.24, 4.81, 3.14], [7.63, 12.38, 6.87], [13.38, 10.18, 10.55], [0.41, 12.43, 13.54], [0.32, 3.34, 10.38], [8.27, 9.94, 3.28], [9.78, 4.32, 8.09], [8.43, 8.43, 6.98], [12.84, 9.14, 2.87], [13.41, 12.65, 9.29], [11.98, 1.24, 7.96], [1.33, 14.13, 11.38], [8.87, 10.39, 13.27], [2.43, 9.93, 6.03], [1.97, 8.93, 9.21], [5.96, 4.31, 14.36], [6.06, 11.72, 1.25], [11.17, 7.19, 7.41]]}}, "density": {"method": "The volume that VASP's r²SCAN+rVV10 gave after the learned potential's quench.", "known_error": "It was about 4% under the measured density in 32 chalcogenide glasses and films.", "g_per_cm3": 4.92}, "thermal_conductivity": {"method": "Calculated by the harmonic theory of Allen and Feldman, in r²SCAN+rVV10 without spin, by our plane-wave PAW DFT code. That relaxed the cell's atoms again at its volume, to 0.003 eV/Å, and found its force constants by perturbation theory, at 300 eV and Γ. They were interpolated to 4×4×4 wavevectors, with the long-ranged forces of the Born charges. A mode's diffusivity sums its couplings to the others by the heat flux, and we gave that sum's delta function a Gaussian's standard deviation of 0.32 meV, which is four spacings of the lower half of the modes. The modes have Bose–Einstein statistics, and the structure is frozen at every temperature. Anharmonicity, the long free paths of sound waves, any electrons' heat and a film's interfaces are left out.", "known_error": "It usually reads low, and it failed its check on changes. For about 35 chalcogenide glasses and films at room temperature, it gave a median of about 0.75 of the measured value, and 0.6 to 1.15 for eight in ten. Most bulk selenides read about 0.7, as did Ge₂Sb₂Te₅, the best-measured film, while one laboratory's films and two Te-rich glasses mostly read high. It followed the changes among bulk Ge–Ga–Se glasses, but among like tellurides it did worse than assuming none. Other temperatures are unchecked, and many such glasses soften or crystallise below 600 K.", "at_300_k_w_per_m_k": 0.133, "along_x_y_and_z_at_300_k_w_per_m_k": [0.137, 0.116, 0.146], "by_temperature_w_per_m_k": {"100 K": 0.124, "150 K": 0.129, "200 K": 0.131, "250 K": 0.132, "300 K": 0.133, "400 K": 0.134, "500 K": 0.134, "600 K": 0.134}}, "dielectric_response": {"method": "Perturbation theory in r²SCAN+rVV10 by our DFT code, on one shifted k-point, with the ions' part from the harmonic modes at Γ. One soft mode can dominate that part in a cell.", "known_error": "These weren't checked against measurements, and defect levels in a quenched cell's gap can inflate them. In 99 chalcogenide cells the electronic constant was a median 6% above that of a method in VASP, and the static one 9%. In this cell, the program warned that the k-points may be too few for this response.", "electronic_dielectric_constant": 11.0, "static_dielectric_constant": 19.9, "mean_born_charges_e": {"In": 2.76, "Se": -0.75, "Te": 1.43}}, "notes_on_the_results": {"remarks": ["One melt gave no relaxation. The relaxation stalled."]}, "run_times": ["r²SCAN+rVV10 relaxation, perturbation theory with a field and Allen–Feldman sums in our DFT code (98 atoms): 1,182 s on 16 vCPUs (AMD EPYC)."]}